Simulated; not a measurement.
{"series": "Splitting the dimer of Al(OEt)Z2, in the gas", "what_changes": "the ligand Z", "about": "These values are gathered from the members' own records, and the series may have further members that aren't given here. A pair of members is compared in the methods that have both. The methods disagree on it if two put it in opposite orders, each by more than any stated margin, and it's otherwise too close to tell if one is within that margin. Signs are counted likewise. A percentage is null where the mean size is within the margin. Agreement between methods doesn't show that they're right.", "quantities": [{"quantity": "the reaction's enthalpy at 298 K, in kJ/mol", "methods_and_checks": ["Single points, in Gaussian bases, on PBE0-D3(BJ) structures, with shared vibrational and spin–orbit terms. CCSD(T) is in a triple-zeta basis, with MP2's correction to quadruple zeta. A member may never have been made. The check that follows covers only the members that are marked as within it. On 20 measured enthalpies of splitting dimers (halides of Li, Na, K, Al, Ga, In, Sn and Fe, and Al2Me6), ωB97M-V is off by a mean of 5 kJ/mol (3.1%), and passes the marks that were set beforehand."], "members": [{"member": "AlH2(OEt) (Z = H)", "note": "The dimer is bridged by 2 OEt.", "ωB97M-V": 247.3, "PBE0-D3(BJ)": 247.7, "r²SCAN-D4": 252.0, "ωB97M(2)": 244.7, "CCSD(T)": 251.3}, {"member": "AlMe2(OEt) (Z = Me)", "note": "The dimer is bridged by 2 OEt.", "ωB97M-V": 249.3, "PBE0-D3(BJ)": 247.9, "r²SCAN-D4": 251.2, "ωB97M(2)": 246.0, "CCSD(T)": 252.8}, {"member": "AlCl2(OEt) (Z = Cl)", "note": "The dimer is bridged by 2 OEt.", "ωB97M-V": 298.4, "PBE0-D3(BJ)": 297.4, "r²SCAN-D4": 297.5, "ωB97M(2)": 295.4, "CCSD(T)": 299.1}], "agreement": {"margin": 4.0, "all methods": {"on_each_member's_sign": {"agree": 3, "disagree": 0}, "on_each_pair's_order": {"agree": 2, "disagree": 0, "too_close_to_tell": 1}}, "PBE0-D3(BJ) against ωB97M-V": {"on_each_member's_sign": {"agree": 3, "disagree": 0}, "on_each_pair's_order": {"agree": 2, "disagree": 0, "too_close_to_tell": 1}, "mean_difference": -0.667, "mean_absolute_difference_as_percent_of_the_mean_size": 0.4, "mean_absolute_difference_in_changes_between_members_as_percent_of_their_mean_size": 3.5}, "r²SCAN-D4 against ωB97M-V": {"on_each_member's_sign": {"agree": 3, "disagree": 0}, "on_each_pair's_order": {"agree": 2, "disagree": 0, "too_close_to_tell": 1}, "mean_difference": 1.9, "mean_absolute_difference_as_percent_of_the_mean_size": 0.9, "mean_absolute_difference_in_changes_between_members_as_percent_of_their_mean_size": 11.0}, "ωB97M(2) against ωB97M-V": {"on_each_member's_sign": {"agree": 3, "disagree": 0}, "on_each_pair's_order": {"agree": 2, "disagree": 0, "too_close_to_tell": 1}, "mean_difference": -2.97, "mean_absolute_difference_as_percent_of_the_mean_size": 1.1, "mean_absolute_difference_in_changes_between_members_as_percent_of_their_mean_size": 1.4}, "CCSD(T) against ωB97M-V": {"on_each_member's_sign": {"agree": 3, "disagree": 0}, "on_each_pair's_order": {"agree": 2, "disagree": 0, "too_close_to_tell": 1}, "mean_difference": 2.73, "mean_absolute_difference_as_percent_of_the_mean_size": 1.0, "mean_absolute_difference_in_changes_between_members_as_percent_of_their_mean_size": 6.5}}}]}